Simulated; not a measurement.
{"formula": "HoNiSb", "space_group": "F-43m", "property": "relaxed structure and ground state", "method": {"name": "optB86b-vdW", "program": "VASP 6.6.1", "in_general": "The crystal is relaxed with density functional theory in VASP, a plane-wave PAW code, using optB86b-vdW, a nonlocal van der Waals functional, with spin. DFT starts from a learned potential's guess (PET-MAD or PET-OMat) where that lies near the starting structure, and from the starting structure too where the guess goes far. A few collinear magnetic orders are tried wherever a moment survives, and the relaxation keeps the starting symmetry unless such an order lowers it. All this is at 0 K, for perfectly ordered crystals, without zero-point energy, spin–orbit coupling or a Hubbard U. VASP gives the energies, forces and stresses, and our own optimiser moves the atoms and the cell, with the stress corrected for the finite cutoff.", "caveats": ["Holding 4f in the core can leave false steps in formation energy against La and Lu, which keep it in the valence. We haven't measured them in optB86b-vdW. A frozen 4f shell overstates the lanthanides' contraction. In our r²SCAN tests against measured cells, insulators' volumes were typically 2% too large with Pr or Nd and 1 to 2% too small with Dy to Tm, against 0.5% too large with Y, La or Lu.", "Our PAW files hold the 4f electrons of Ho in the core, as those of a trivalent ion, so its 4f moments and levels are left out unless a method treats that shell by name."]}, "notes": ["Ho is calculated as trivalent, with its 4f electrons held in the core, so their moment and levels are left out.", "Holding 4f in the core can leave false steps in formation energy against La and Lu, which keep it in the valence. We haven't measured them in optB86b-vdW. A frozen 4f shell overstates the lanthanides' contraction. In our r²SCAN tests against measured cells, insulators' volumes were typically 2% too large with Pr or Nd and 1 to 2% too small with Dy to Tm, against 0.5% too large with Y, La or Lu."], "structure": {"cell": {"a": 6.285}, "sites": [["Ho", "4a", 0, 0, 0], ["Ni", "4c", 0.25, 0.25, 0.25], ["Sb", "4b", 0.5, 0.5, 0.5]], "relaxed_in": "optB86b-vdW", "starting_structure": "a measured one from the Crystallography Open Database", "before_relaxation": {"space_group": "F-43m", "cell": {"a": 6.29}, "sites": [["Ho", "4a", 0, 0, 0], ["Ni", "4c", 0.25, 0.25, 0.25], ["Sb", "4b", 0.5, 0.5, 0.5]]}}, "values": {"volume_Å3_per_atom": 20.69, "density_g_per_cm3": 9.24, "formation_energy_eV_per_atom": -0.932, "band_gap_eV": 0.28, "least_direct_gap_eV": 1.19, "magnetic_order_without_4f_moments": "none"}, "measured": ["Measured at an unlisted temperature: a = 6.290 Å (Proc. Rare Earth Res. Conf., 11th 2, 642, 1974; COD 1537832). The relaxed volume is 0.2% smaller."], "notes_on_the_results": {"notes": ["Relaxed HoNiSb: space group F-43m, 3 atoms in the primitive cell, 20.69 Å³ per atom, 9.24 g/cm³", "Neighbours: Ho has 4 Ni at 2.72 Å and 6 Sb at 3.14 Å. Ni has 4 Ho at 2.72 Å and 4 Sb at 2.72 Å. Sb has 4 Ni at 2.72 Å and 6 Ho at 3.14 Å.", "Formation energy: −0.932 eV per atom, from hcp Ho (space group P6_3/mmc), ferromagnetic fcc Ni (space group Fm-3m) and rhombohedral Sb (space group R-3m).", "Magnetism: no moments survive from a start with parallel spins. Ho's 4f moment is left out, since its 4f electrons are held in the core.", "Band gap (optB86b-vdW): 0.28 eV, indirect, from Γ to X. The least direct gap is 1.19 eV, at a point near k = (0.17, 0.06, 0). Here k is in the reciprocal axes of the conventional cell."]}, "run_times": {"this_calculation": ["The learned potential PET-OMat, first guess at the structure, which DFT may not use (3 atoms): 7 s on 4 vCPUs (Intel Xeon).", "VASP, optB86b-vdW single point, 5 runs (3 atoms): from 14 s (5×5×5 k-mesh, light settings) to 35 s (7×7×7 k-mesh) on 16 vCPUs (Intel Xeon), summing to 2.1 min.", "The learned potential PET-OMat, finite-difference Hessian to precondition DFT's relaxation (3 atoms): 9 s on 4 vCPUs (AMD EPYC).", "VASP, optB86b-vdW relaxation (3 atoms, 6×6×6 k-mesh, 2 steps): 34 s on 16 vCPUs (AMD EPYC).", "VASP, optB86b-vdW single point with band energies (3 atoms, 7×7×7 k-mesh, bands at 99 k-points): 42 s on 16 vCPUs (AMD EPYC).", "Together these used 55 vCPU-minutes."]}}